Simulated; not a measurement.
{"material": "amorphous SiO₂/largely crystalline HfO₂ with an oxide layer of 75% Sn and 25% Y", "family": "dipole layers between amorphous silica and largely crystalline hafnia", "design": {"dopant": "Sn", "codopant": "Y", "share": 25}, "added_cations_1e14_per_cm2": {"Sn": 5.44, "Y": 1.81}, "method": "Learned potentials made this structure. NEP89 quenched the two films, and PET-MAD relaxed them, and then, with every mass set to 25 u, melted the middle of the stack at 5000 K, held it at 3200 K for 4.5 ps, cooled it to 1400 K in 9 ps and then to 100 K, and relaxed it. r²SCAN at 500 eV (PAW, Γ point, dipole correction) then relaxed it for up to 12 steps, towards 0.12 eV/Å. Atoms tagged 0 stayed where the potentials put them, and those tagged 2 moved as one body. The undoped stacks' and crystalline oxides' values were calculated beforehand in the DFT code, with the same PAW files. A threshold shift is the vacuum step of a blank, which is the same stack with a layer of HfO₂, less this stack's.", "check_against_measurements": "This method missed its check: for six elements, differences between mean shifts were 0.32 V off, where 0.25 was allowed and predicting no change gives 0.44. That supports a large change's direction, and not its size. The other quantities are unchecked. No measured shift was compared for Sn. Measured with Y alone, in other stacks: −0.14 V for 0.1 nm of its oxide, and −0.22 V for 0.7 nm (Zheng et al., IEEE Transactions on Electron Devices, 2022).", "limits": "There is no silicon channel, gate metal or fixed charge, and the layer was put at the interface by hand. The potentials have no explicit long-range electrostatics. PET-MAD's energies favour large dipoles more than r²SCAN's do, so it probably exaggerates differences between layers. The slab's free faces can set its gap. The melt's height is fixed by an assumed volume for each oxide, which the added thickness mostly repeats.", "note": "This is one small glass. Its step scatters from glass to glass by 0.6 to 1.2 V, depending on the layer, so only the mean of many is a prediction. A state's shares are as the DFT code divides it among the atoms, and another division would give other shares.", "zero_of_the_shifts": "The blank only adds HfO₂ to HfO₂, which should shift nothing, yet its vacuum step lies 0.26 ± 0.05 V from that of the stack with no layer, for an unknown cause. So the zero of these shifts is unsure by about that much, and those from the blank were mostly more negative than the measured ones. This layer's mean shift is negative from the blank and positive from the stack with no layer, so the calculation doesn't show which way it moves a threshold.", "threshold_shift_of_all_cells_V": {"mean": -0.056, "standard_error": 0.067, "cells": 123, "mean_from_the_stack_with_no_layer": 0.187}, "r2SCAN": {"vacuum_step_hafnia_less_silica_eV": -2.716, "slab_gap_eV": 2.267, "highest_filled_state_shares": {"Si": 0.05, "O": 0.95, "Hf": 0.0, "Sn": 0.0, "Y": 0.0}, "lowest_empty_state_shares": {"Si": 0.02, "O": 0.59, "Hf": 0.05, "Sn": 0.35, "Y": 0.0}, "threshold_shift_V": 0.921, "largest_force_left_eV_per_angstrom": 0.071, "dopants": {"Sn": {"effective_coordination_number": 4.76, "oxygen_bond_angstrom": 2.023, "share_of_its_oxygens_on_Si": 0.27, "share_of_its_oxygens_on_Hf": 0.69}, "Y": {"effective_coordination_number": 6.73, "oxygen_bond_angstrom": 2.28, "share_of_its_oxygens_on_Si": 0.07, "share_of_its_oxygens_on_Hf": 1.0}}, "Si_O_Si_bridges": 44, "oxygens_on_one_Si": 9, "O_O_bonds": 0}, "structure_from_the_learned_potentials": {"cell_angstrom": [10.5, 10.5, 29.0], "elements": "Si O O Si O O Si O O O O O O O O O O O Si Si O Si O O O O Si Si O O Si O O Si Si O Si O Si Si O O O O Si Si O O O O O O O Si Si O O O Si Si Si O O Si O O O Si O O O Si O O O O Hf O O O O Hf O O O O Hf O O O O O O Hf O Hf O O Hf O O O O Hf Hf Hf Hf Hf O Hf Hf Hf Hf O Hf Hf Hf O Hf O O O O Hf O Hf O O O O O O O O O O Hf O O Hf O Hf O O O O Sn O O Sn O O O O O O Sn O Sn O Sn O O Y Y Sn O", "tags": "00100110100011011001000010011011101100100111100001101101110010010111010111121121111211222212122221221222112121112122112211122111221212221122211211111111111111111111111", "positions_angstrom": [[9.808, 4.388, 5.918], [6.827, 3.411, 7.712], [9.881, 2.741, 13.316], [0.954, 9.727, 6.366], [6.502, 7.398, 5.37], [5.066, 6.919, 9.682], [2.929, 4.443, 8.985], [2.878, 5.903, 8.274], [7.893, 7.284, 9.719], [0.759, 0.532, 5.38], [5.803, 4.938, 5.922], [9.678, 7.114, 7.374], [6.616, 7.0, 11.748], [4.348, 1.392, 11.988], [9.866, 4.404, 7.533], [3.072, 8.397, 9.126], [6.526, 3.527, 14.717], [4.779, 7.23, 7.207], [6.358, 0.833, 6.354], [9.991, 10.308, 10.617], [8.28, 4.0, 5.524], [10.03, 7.358, 5.81], [0.396, 3.266, 5.426], [7.738, 0.859, 7.253], [6.451, 4.794, 9.966], [0.888, 8.255, 5.685], [6.811, 3.658, 6.116], [1.473, 5.285, 11.22], [2.842, 9.895, 11.402], [4.859, 0.7, 7.07], [0.131, 4.117, 9.026], [1.862, 6.609, 12.096], [6.776, 1.99, 12.506], [3.263, 0.778, 7.504], [5.87, 3.533, 9.054], [2.89, 4.72, 10.579], [3.914, 7.117, 8.55], [10.159, 9.804, 7.388], [5.844, 1.311, 11.35], [6.037, 6.415, 6.565], [4.265, 3.652, 8.531], [0.208, 1.201, 15.344], [5.962, 2.209, 9.987], [1.617, 3.646, 8.526], [6.494, 6.407, 10.233], [0.844, 1.93, 6.231], [7.196, 6.24, 7.724], [6.655, 10.052, 5.373], [10.175, 5.834, 5.244], [10.109, 1.0, 11.661], [0.453, 5.506, 9.907], [2.39, 1.992, 6.794], [0.853, 9.814, 9.845], [2.868, 0.792, 12.259], [7.415, 8.677, 5.767], [9.307, 9.038, 11.36], [10.169, 3.045, 10.185], [3.129, 0.59, 9.113], [9.21, 0.554, 7.9], [8.287, 7.394, 8.142], [0.236, 2.596, 11.823], [6.299, 2.237, 5.509], [8.869, 8.301, 5.123], [2.476, 9.744, 9.829], [10.222, 1.77, 7.43], [0.812, 4.174, 12.141], [6.278, 10.268, 11.079], [6.687, 1.97, 14.122], [7.6, 8.695, 7.409], [8.96, 0.304, 9.448], [2.43, 9.941, 7.034], [9.533, 2.172, 14.759], [6.551, 2.487, 19.04], [4.396, 8.289, 18.168], [6.315, 5.394, 20.167], [6.27, 9.005, 23.866], [5.967, 4.351, 18.478], [9.808, 5.9, 16.454], [2.772, 9.008, 23.868], [4.612, 0.252, 18.135], [9.731, 7.847, 19.72], [7.898, 8.459, 15.395], [1.304, 5.597, 18.055], [4.516, 6.603, 21.864], [1.803, 1.931, 11.94], [9.824, 9.088, 15.872], [4.515, 2.605, 23.44], [9.768, 6.566, 23.825], [1.018, 9.327, 22.055], [2.768, 3.753, 23.877], [2.619, 5.883, 15.502], [6.266, 1.312, 23.811], [6.094, 9.205, 16.122], [2.769, 10.442, 22.334], [1.011, 1.357, 21.855], [6.27, 10.443, 22.338], [4.514, 1.352, 21.854], [8.082, 1.403, 14.741], [9.77, 10.447, 22.341], [9.77, 9.01, 23.872], [9.846, 5.394, 20.103], [4.519, 9.325, 22.049], [8.019, 1.356, 21.858], [4.52, 7.859, 23.444], [0.817, 1.416, 19.721], [7.998, 1.257, 19.735], [1.016, 2.605, 23.445], [2.907, 4.327, 18.351], [6.263, 3.754, 23.867], [1.032, 6.832, 19.746], [8.056, 6.683, 19.559], [8.006, 5.032, 15.847], [8.021, 7.859, 23.445], [2.646, 8.144, 19.966], [6.267, 5.193, 22.344], [2.767, 5.194, 22.35], [4.42, 7.028, 19.799], [6.346, 7.92, 19.798], [1.019, 7.861, 23.45], [9.766, 1.314, 23.815], [7.953, 5.026, 18.118], [2.805, 0.475, 20.074], [4.228, 8.353, 13.956], [9.768, 5.196, 22.351], [8.022, 6.605, 21.863], [2.793, 9.574, 18.374], [1.22, 8.096, 17.834], [6.247, 0.182, 20.281], [8.019, 4.079, 22.058], [8.023, 9.328, 22.052], [2.697, 5.506, 20.224], [2.769, 6.566, 23.821], [5.424, 1.09, 14.626], [2.764, 1.312, 23.806], [1.018, 4.08, 22.063], [6.272, 6.563, 23.815], [4.446, 9.92, 15.06], [9.741, 0.103, 20.218], [4.514, 4.076, 22.052], [8.017, 2.607, 23.445], [9.766, 3.756, 23.877], [4.713, 1.421, 19.733], [4.236, 3.311, 19.446], [1.014, 6.608, 21.867], [1.006, 0.172, 18.209], [7.822, 0.017, 18.175], [1.032, 6.82, 16.269], [2.78, 9.867, 16.275], [1.387, 8.022, 14.612], [7.415, 8.82, 11.793], [6.109, 5.185, 16.546], [7.479, 9.225, 13.698], [9.281, 3.373, 15.9], [4.422, 5.708, 18.338], [4.347, 5.336, 13.561], [3.972, 3.554, 16.786], [4.724, 4.51, 15.249], [2.681, 0.241, 13.839], [2.99, 6.837, 13.687], [7.822, 6.621, 14.772], [1.113, 9.994, 15.056], [7.87, 7.888, 17.705], [1.461, 2.98, 18.66], [9.722, 9.332, 18.143], [10.059, 4.169, 18.128], [6.222, 9.228, 18.174], [9.535, 2.472, 19.361]]}, "structure_after_r2SCAN": {"cell_angstrom": [10.5, 10.5, 29.0], "elements": "Si O O Si O O Si O O O O O O O O O O O Si Si O Si O O O O Si Si O O Si O O Si Si O Si O Si Si O O O O Si Si O O O O O O O Si Si O O O Si Si Si O O Si O O O Si O O O Si O O O O Hf O O O O Hf O O O O Hf O O O O O O Hf O Hf O O Hf O O O O Hf Hf Hf Hf Hf O Hf Hf Hf Hf O Hf Hf Hf O Hf O O O O Hf O Hf O O O O O O O O O O Hf O O Hf O Hf O O O O Sn O O Sn O O O O O O Sn O Sn O Sn O O Y Y Sn O", "tags": "00100110100011011001000010011011101100100111100001101101110010010111010111121121111211222212122221221222112121112122112211122111221212221122211211111111111111111111111", "positions_angstrom": [[9.808, 4.388, 5.918], [6.827, 3.411, 7.712], [9.818, 2.77, 13.108], [0.954, 9.727, 6.366], [6.502, 7.398, 5.37], [5.049, 6.873, 9.686], [2.931, 4.439, 8.96], [2.878, 5.903, 8.274], [7.873, 7.297, 9.722], [0.759, 0.532, 5.38], [5.803, 4.938, 5.922], [9.678, 7.114, 7.374], [6.604, 6.974, 11.734], [4.44, 1.362, 11.858], [9.866, 4.404, 7.533], [3.103, 8.403, 9.118], [6.689, 3.566, 14.301], [4.779, 7.23, 7.207], [6.358, 0.833, 6.354], [10.052, 10.29, 10.58], [8.28, 4.0, 5.524], [10.03, 7.358, 5.81], [0.396, 3.266, 5.426], [7.738, 0.859, 7.253], [6.448, 4.756, 9.971], [0.888, 8.255, 5.685], [6.811, 3.658, 6.116], [1.478, 5.32, 11.145], [2.809, 9.929, 11.359], [4.859, 0.7, 7.07], [0.144, 4.118, 8.983], [1.891, 6.701, 11.906], [6.927, 1.782, 12.298], [3.263, 0.778, 7.504], [5.865, 3.522, 9.026], [2.886, 4.705, 10.551], [3.914, 7.117, 8.55], [10.159, 9.804, 7.388], [5.905, 1.202, 11.168], [6.037, 6.415, 6.565], [4.265, 3.652, 8.531], [0.321, 1.287, 15.117], [5.992, 2.153, 9.864], [1.625, 3.642, 8.496], [6.469, 6.36, 10.235], [0.844, 1.93, 6.231], [7.196, 6.24, 7.724], [6.655, 10.052, 5.373], [10.175, 5.834, 5.244], [10.321, 0.952, 11.628], [0.445, 5.512, 9.849], [2.39, 1.992, 6.794], [0.862, 9.75, 9.762], [2.923, 0.874, 12.114], [7.415, 8.677, 5.767], [9.346, 9.032, 11.322], [10.192, 3.047, 10.149], [3.132, 0.601, 9.11], [9.21, 0.554, 7.9], [8.287, 7.394, 8.142], [0.303, 2.635, 11.717], [6.299, 2.237, 5.509], [8.869, 8.301, 5.123], [2.476, 9.739, 9.783], [10.222, 1.77, 7.43], [0.827, 4.241, 12.111], [6.252, 10.157, 10.808], [6.808, 1.943, 13.895], [7.6, 8.695, 7.409], [8.99, 0.333, 9.462], [2.43, 9.941, 7.034], [9.591, 2.193, 14.567], [6.645, 2.523, 18.656], [4.51, 8.346, 17.857], [6.407, 5.413, 19.772], [6.367, 9.034, 23.462], [6.078, 4.388, 18.074], [9.911, 5.966, 16.083], [2.869, 9.036, 23.464], [4.68, 0.309, 17.732], [9.838, 7.864, 19.369], [7.97, 8.567, 15.086], [1.405, 5.622, 17.65], [4.614, 6.631, 21.46], [1.919, 2.07, 11.799], [9.897, 9.184, 15.542], [4.612, 2.633, 23.036], [9.866, 6.595, 23.421], [1.116, 9.356, 21.651], [2.866, 3.782, 23.473], [2.727, 5.983, 15.178], [6.363, 1.34, 23.407], [6.172, 9.252, 15.86], [2.866, 10.471, 21.93], [1.108, 1.385, 21.451], [6.368, 10.471, 21.934], [4.612, 1.38, 21.45], [8.159, 1.393, 14.622], [9.867, 10.475, 21.937], [9.867, 9.038, 23.468], [9.949, 5.407, 19.715], [4.617, 9.354, 21.645], [8.116, 1.384, 21.454], [4.618, 7.887, 23.04], [0.921, 1.47, 19.323], [8.106, 1.313, 19.335], [1.113, 2.633, 23.041], [3.012, 4.363, 17.876], [6.361, 3.782, 23.464], [1.13, 6.837, 19.353], [8.159, 6.716, 19.175], [8.12, 5.119, 15.454], [8.119, 7.887, 23.041], [2.734, 8.151, 19.613], [6.364, 5.222, 21.94], [2.864, 5.222, 21.946], [4.512, 7.026, 19.409], [6.445, 7.938, 19.46], [1.116, 7.889, 23.046], [9.864, 1.343, 23.411], [8.052, 5.095, 17.731], [2.908, 0.508, 19.703], [4.335, 8.468, 13.693], [9.866, 5.225, 21.947], [8.119, 6.633, 21.459], [2.878, 9.592, 18.049], [1.302, 8.114, 17.497], [6.34, 0.199, 19.863], [8.117, 4.107, 21.654], [8.12, 9.356, 21.648], [2.805, 5.517, 19.816], [2.866, 6.594, 23.417], [5.493, 1.214, 14.485], [2.862, 1.34, 23.402], [1.115, 4.109, 21.659], [6.369, 6.592, 23.411], [4.533, 10.012, 14.838], [9.833, 0.144, 19.827], [4.611, 4.104, 21.648], [8.114, 2.636, 23.041], [9.863, 3.784, 23.473], [4.805, 1.476, 19.322], [4.339, 3.355, 18.995], [1.112, 6.636, 21.463], [1.105, 0.208, 17.85], [7.931, 0.067, 17.794], [1.123, 6.885, 15.895], [2.841, 9.848, 15.989], [1.456, 8.116, 14.291], [7.43, 8.778, 11.586], [6.217, 5.206, 16.137], [7.404, 9.362, 13.451], [9.36, 3.423, 15.662], [4.533, 5.743, 17.918], [4.464, 5.449, 13.205], [4.059, 3.574, 16.323], [4.878, 4.494, 14.807], [2.763, 0.389, 13.704], [3.119, 6.958, 13.402], [7.923, 6.742, 14.443], [1.186, 10.067, 14.778], [7.978, 7.94, 17.389], [1.578, 3.023, 18.276], [9.825, 9.365, 17.81], [10.156, 4.204, 17.732], [6.329, 9.287, 17.883], [9.644, 2.51, 18.966]]}, "run_times": ["melt and quench of 2 cells with the learned potential PET-MAD, 64 runs (167 atoms): 2,192 to 5,399 s each on 4 vCPUs (AMD EPYC, Intel Xeon).", "r²SCAN relaxation, 127 runs (167 atoms): 117 to 1,279 s each on 16 vCPUs (AMD EPYC, Intel Xeon).", "HSE06 single point, 4 runs (167 atoms): 496 to 995 s each on 16 vCPUs (AMD EPYC, Intel Xeon)."]}